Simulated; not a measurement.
{"formula": "KInSi2O6", "space_group": "C2/c", "property": "relaxed structure and formation energy", "method": {"name": "r²SCAN", "program": "dft", "known_error": "On oxides and halides in our tests, it missed measured formation enthalpies by 0.07 eV per atom and volumes by 1% on average. Its competing phases and elements may have used any of our builds. Put on one zero, their energies agreed within 0.13 meV per atom in nine of ten, but about one magnetic run in fifty ended in another state."}, "notes": ["A learned potential took the relaxation's first steps, and DFT finished it. No distortion of lower symmetry was looked for, except any that an order of spins or orbitals brings, so the crystal may be unstable against one.", "The hull is built from a list of measured and predicted phases of these elements, in the same method. Most of those were relaxed by a learned potential and then loosely by DFT, which in a few left the potential's cell as it was.", "A label such as O1 counts that element's sites, in the structure's order.", "The formation energy is relative to bcc K, tetragonal In, diamond Si and O₂ molecules.", "Our list of phases has no other structure of this formula, so none was compared.", "The gap in r²SCAN is typically 20 to 30% too narrow, by our tests."], "structure": {"cell": {"a": 9.99, "b": 9.439, "c": 5.391, "beta": 103.97}, "sites": [["K", "4e", 0, 0.1871, 0.25], ["In", "4e", 0, 0.6081, 0.25], ["Si", "8f", 0.2152, 0.0848, 0.7877], ["O", "8f", 0.1167, 0.4286, 0.1378], ["O", "8f", 0.1511, 0.2391, 0.7244], ["O", "8f", 0.1605, 0.0123, 0.0249]], "relaxed_in": "r²SCAN", "before_relaxation": {"source": "a calculated one from the Open Quantum Materials Database", "space_group": "C2/c", "cell": {"a": 10.001, "b": 9.432, "c": 5.393, "beta": 103.96}, "sites": [["K", "4e", 0, 0.1873, 0.25], ["In", "4e", 0, 0.6083, 0.25], ["Si", "8f", 0.2148, 0.0854, 0.7857], ["O", "8f", 0.1164, 0.4274, 0.1402], ["O", "8f", 0.1526, 0.2412, 0.7193], ["O", "8f", 0.1585, 0.0137, 0.0234]]}}, "values": {"formation_energy_eV_per_atom": -2.627, "energy_above_hull_meV_per_atom": 6, "cohesive_energy_eV_per_atom": 5.59, "band_gap_eV": 4.37, "gap_is_direct": false, "least_direct_gap_eV": 4.39, "density_g_per_cm3": 4.12, "volume_Å3_per_atom": 12.33, "magnetic_order": "none", "dimensions_of_bonding": 3, "is_polar": false, "nearest_neighbours_Å": {"Si–O": 1.59, "In–O": 2.12, "K–O": 2.68}, "neighbours": {"K": "8 O (4 at 2.68, 2 at 2.69 and 2 at 2.78 Å) [4 more O at 3.52 to 3.55 Å]", "In": "6 O (2 at 2.12, 2 at 2.16 and 2 at 2.22 Å) [InO₆ octahedron, angles 79 to 106°]", "Si": "4 O (1 at 1.59, 1 at 1.63 and 2 at 1.66 Å) [SiO₄ tetrahedron, angles 106 to 117°]", "O1": "1 Si at 1.63 Å, 2 In at 2.16 and 2.22 Å and 1 K at 2.69 Å", "O2": "1 Si at 1.59 Å, 1 In at 2.12 Å (Si–O–In 150°) and 1 K at 2.68 Å", "O3": "2 Si at 1.66 Å (142° apart) and 2 K at 2.68 and 2.78 Å"}, "shortest_distances_of_other_pairs_Å": {"Si–Si": 3.14, "In–Si": 3.31, "K–Si": 3.31, "K–In": 3.32, "In–In": 3.38}, "lowest_mixture_of_other_formulas": [{"formula": "K5In3Si7O21", "space_group": "Pna2_1", "share_of_atoms": 0.514, "formation_energy_eV_per_atom": -2.636, "structure_is_from": "the Materials Project"}, {"formula": "K4In2Si8O21", "space_group": "P2_1/c", "share_of_atoms": 0.25, "formation_energy_eV_per_atom": -2.745, "structure_is_from": "the Materials Project"}, {"formula": "In2Si2O7", "space_group": "C2/m", "share_of_atoms": 0.236, "formation_energy_eV_per_atom": -2.511, "structure_is_from": "the Materials Project"}], "energy_above_that_mixture_meV_per_atom": 6}, "notes_on_the_results": {"notes": ["Through its 6 O, In shares edges with 2 In, and corners with 6 Si. Through its 4 O, Si shares corners with 3 In and 2 Si (Si–O–Si 142°). That count leaves out K.", "The relaxed crystal is itself among the listed phases, one from OQMD.", "No moments survive from a start with parallel spins.", "The band gap is indirect, from a point near k = (0.56, 0, −0.02) to Γ. The least direct gap lies at Γ. Here k is in the reciprocal axes of the conventional cell."]}, "run_times": {"relaxation_and_ground_state": ["The learned potential PET-MAD, first guess at the structure, which DFT may not use (20 atoms): 10 s on 4 vCPUs (Intel Xeon).", "r²SCAN single point (20 atoms, 40 k-points, spin-polarised): 16 s on 4 vCPUs (Intel Xeon).", "r²SCAN single point (20 atoms, 180 k-points): 10 s on 16 vCPUs (Intel Xeon).", "r²SCAN relaxation (20 atoms, 40 k-points, 6 steps): 8 s on 16 vCPUs (Intel Xeon).", "r²SCAN single point with band energies (20 atoms, 40 k-points, bands at 97 k-points): 20 s on 16 vCPUs (Intel Xeon).", "r²SCAN single point with band energies (20 atoms, 40 k-points, bands at 24 k-points): 14 s on 4 vCPUs (Intel Xeon).", "Together these used 13 vCPU-minutes."]}}